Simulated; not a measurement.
{"formula": "FeSb2O4", "space_group": "P4_2/mbc", "property": "the electronic and static permittivities, Born charges and optical vibrations at Γ", "method": {"name": "the dielectric response, starting from the crystal as relaxed in r²SCAN+rVV10", "program": "our DFT code", "run_in": "r²SCAN+U+rVV10, with HSE06's ε∞", "as_run": ["In r²SCAN+rVV10 the gap is under 0.3 eV, so the crystal was relaxed again in r²SCAN+U+rVV10, with a U of 2.5 eV on Fe. Its cell is then 1.6% larger, and its gap on the k-mesh is 1.43 eV."], "in_general": "Perturbation theory gives the electronic permittivity and, except in most magnets, the Born charges. Where it can't take the ground state's functional, another stands in. Harmonic vibrations give the ions' part. Against measurements, r²SCAN's electronic permittivity was typically 5% off (HSE06's 2%), at worst 31% high or 66% low, and the top frequency 3%. Across 120 crystals, r²SCAN's static permittivity was typically 4% off below 20, and 21% above. Our DFT code gives the electrons' response and force constants. A repeat uses VASP. Our own scripts take slopes where runs give only forces or Berry phases, impose symmetry and sum rules, find the modes, and apply Gonze and Lee's formulas.", "caveats": ["The ground state's runs didn't search the filling of the open d or f shell, so a state of lower energy, perhaps with a gap, may have been missed."]}, "caution": "Some of these results are doubtful; see the notes after them.", "structure": {"cell": {"a": 8.578, "c": 5.847}, "sites": [["Fe", "4d", 0, 0.5, 0.25], ["Sb", "8h", 0.1639, 0.1733, 0], ["O", "8g", 0.1772, 0.6772, 0.25], ["O", "8h", 0.1407, 0.3997, 0]], "relaxed_in": "r²SCAN+rVV10", "starting_structure": "a measured one from the Crystallography Open Database"}, "values": {"electronic_permittivity": "4.44 (in HSE06, on the structure from r²SCAN+U+rVV10)", "static_permittivity": null, "refractive_index": "2.107 (in HSE06, on the structure from r²SCAN+U+rVV10)", "birefringence": "0.059 (in HSE06, on the structure from r²SCAN+U+rVV10)", "lowest_optical_vibration_at_Γ_in_cm⁻¹": "-66 (in r²SCAN+U+rVV10)", "highest_vibration_at_Γ_without_the_longitudinal_shift_in_cm⁻¹": "736 (in r²SCAN+U+rVV10)", "highest_vibration_at_Γ_with_the_longitudinal_shift_in_cm⁻¹": 736}, "notes_on_the_results": {"notes": ["In r²SCAN+rVV10 the gap is under 0.3 eV, so the crystal was relaxed again in r²SCAN+U+rVV10, with a U of 2.5 eV on Fe. Its cell is then 1.6% larger, and its gap on the k-mesh is 1.43 eV.", "Our DFT code calculated the vibrations at Γ and the Born charges in r²SCAN+U+rVV10, from the forces and the Berry phases with atoms moved, for the relaxed crystal, in its magnetic order. Perturbation theory here doesn't take that functional with spin, so the electronic permittivity is HSE06's, on the same structure. In our tests HSE06's electronic permittivity was 5% below the measured one in MnO, and 7 to 25% below PBEsol+U's in four oxides.", "Electronic permittivity ε∞, with the ions held: 4.36 in the plane of a and b and 4.61 along c, with a mean of 4.44. Well below the gap and above the vibrations, the mean gives a refractive index of 2.107, and the birefringence is 0.059, with the higher index for a field along c.", "Born charges in e, as means over directions: Fe +2.38 (principal values +2.16, +2.36 and +2.62), Sb +3.11 (principal values +2.26, +3.51 and +3.57), O1 −2.15 (principal values −3.53, −1.91 and −1.00), O2 −2.16 (principal values −3.25, −1.81 and −1.41).", "The static permittivity is too unsure to count as a result. A vibration at Γ is imaginary, at 66i cm⁻¹, so in r²SCAN+U+rVV10 the crystal would distort, unless zero-point motion or heat holds it. The ions' response holds only at a minimum. Moving the atoms along the vibration at 66i cm⁻¹ would lower the space group to C2/c or P2_1/c, or further, depending on how its components are combined. As calculated, the static permittivity would be 9.01 in the plane of a and b and 12.4 along c, with a mean of 10.1.", "Optical vibrations at Γ, without the longitudinal shift, run from 66i to 736 cm⁻¹, and number 81. The lowest one's kinetic energy is 95% O, and the highest one's 93% O. With the field that a long polar wave brings, the polar vibrations reach 718 cm⁻¹ at most, so the highest frequency is still the 736 of one that isn't polar.", "By site, the lowest vibration's kinetic energy is 50% O2 and 44% O1.", "For comparison, the crystal was relaxed again and calculated wholly in PBEsol, with a U of 3.5 eV on Fe, without dispersion forces. Its volume there is 0.3% larger. That gives a mean electronic permittivity of 5.26 and no firm static one, with the lowest vibration at 59i cm⁻¹."], "on_the_method": {"caveats": ["The static permittivity is too unsure to count as a result. A vibration at Γ is imaginary, at 66i cm⁻¹, so in r²SCAN+U+rVV10 the crystal would distort, unless zero-point motion or heat holds it.", "Our DFT code calculated the vibrations at Γ and the Born charges in r²SCAN+U+rVV10, from the forces and the Berry phases with atoms moved, for the relaxed crystal, in its magnetic order. Perturbation theory here doesn't take that functional with spin, so the electronic permittivity is HSE06's, on the same structure. In our tests HSE06's electronic permittivity was 5% below the measured one in MnO, and 7 to 25% below PBEsol+U's in four oxides."]}}, "run_times": {"this_calculation": ["Our DFT code, r²SCAN+U+rVV10 single point, 2 runs (28 atoms, 24 k-points, spin-polarised): 25 to 27 s each on 4 vCPUs (AMD EPYC).", "Our DFT code, r²SCAN+U+rVV10 single point (28 atoms, 90 k-points, spin-polarised): 26 s on 16 vCPUs (AMD EPYC).", "Our DFT code, r²SCAN+U+rVV10 search for the lowest filling of the orbitals (28 atoms, 8 k-points, spin-polarised, light settings): 6.5 min on 4 vCPUs (AMD EPYC).", "Our DFT code, r²SCAN+U+rVV10 relaxation (28 atoms, 24 k-points, spin-polarised, 6 steps): 27 s on 16 vCPUs (AMD EPYC).", "Our DFT code, r²SCAN+U+rVV10 single point with band energies, 2 runs (28 atoms, 90 k-points, spin-polarised): 17 s (bands at 5 k-points) and 76 s (bands at 58 k-points) on 16 vCPUs.", "Our DFT code, r²SCAN+U+rVV10 finite-difference Γ-point phonons with their ground state (28 atoms, 54 k-points, spin-polarised): 36 min on 16 vCPUs (AMD EPYC).", "Our DFT code, r²SCAN+U+rVV10 single point with Berry-phase polarisation, 14 runs (28 atoms, 175 k-points, spin-polarised): 2.3 to 21 min each on 16 vCPUs, summing to 2.7 h.", "Our DFT code, HSE06 single point (28 atoms, 24 k-points, spin-polarised): 6.6 min on 16 vCPUs (AMD EPYC).", "Our DFT code, HSE06 DFPT permittivity and Born charges with their ground state (28 atoms, 24 k-points, spin-polarised): 53 min on 32 vCPUs (Intel Xeon).", "Our DFT code, PBEsol+U single point, 3 runs (28 atoms, spin-polarised): from 20 s (24 k-points) to 48 s (90 k-points) on 4 vCPUs (AMD EPYC), summing to 90 s.", "Our DFT code, PBEsol+U search for the lowest filling of the orbitals (28 atoms, 8 k-points, spin-polarised, light settings): 44 s on 4 vCPUs (AMD EPYC).", "Our DFT code, PBEsol+U relaxation (28 atoms, 24 k-points, spin-polarised, 6 steps): 34 s on 16 vCPUs (AMD EPYC).", "Our DFT code, PBEsol+U single point with band energies, 2 runs (28 atoms, 90 k-points, spin-polarised): 17 s (bands at 5 k-points) and 1.9 min (bands at 58 k-points) on 16 vCPUs (AMD EPYC).", "Our DFT code, PBEsol+U DFPT Γ-point phonons, permittivity and Born charges with their ground state (28 atoms, 54 k-points, 96-point k-mesh for the field's response in a reduced basis, spin-polarised): 47 min on 16 vCPUs (AMD EPYC).", "Together these used 98 vCPU-hours."]}}